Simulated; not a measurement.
{"formula": "MnNb4C2S4", "space_group": "P2/m", "property": "relaxed structure and formation energy", "method": {"name": "r²SCAN", "program": "dft", "known_error": "On magnetic metals in our tests, it missed measured formation enthalpies by 0.08 eV per atom and volumes by 2% on average. Its competing phases and elements may have used any of our builds. Put on one zero, their energies agreed within 0.13 meV per atom in nine of ten, but about one magnetic run in fifty ended in another state."}, "notes": ["A learned potential took the relaxation's first steps, and DFT finished it. No distortion of lower symmetry was looked for, except any that an order of spins or orbitals brings, so the crystal may be unstable against one.", "The hull is built from a list of measured and predicted phases of these elements, in the same method. Most of those were relaxed by a learned potential and then loosely by DFT, which in a few left the potential's cell as it was.", "In our tests the cohesive energies of 22 transition metals missed by 0.4 eV per atom on average, and a compound carries its elements' errors in proportion.", "The states at the Fermi level are averaged over about 0.1 eV.", "A label such as Nb1 counts that element's sites, in the structure's order.", "Our list of phases has no other structure of this formula, so none was compared.", "The relaxed crystal is itself among the listed phases, one from the Materials Project.", "r²SCAN can give a metal moments that are too large, or that the real one lacks, and can choose the wrong order."], "values": {"formation_energy_eV_per_atom": -1.05, "energy_above_hull_meV_per_atom": 11, "cohesive_energy_eV_per_atom": 6.14, "band_gap_eV": 0.0, "states_at_fermi_level_per_eV_per_atom": 0.29, "unenhanced_sommerfeld_coefficient_mJ_per_K2_per_mol_of_atoms": 0.68, "density_g_per_cm3": 5.66, "volume_Å3_per_atom": 15.44, "magnetic_order": "antiferromagnetic", "kind_of_order_is_decided_in_this_method": true, "net_moment_μB_per_formula_unit": 0.0, "dimensions_of_bonding": 3, "is_polar": false, "nearest_neighbours_Å": {"Nb–C": 2.2, "Mn–S": 2.49}, "neighbours": {"Mn": "6 S (2 at 2.49 and 4 at 2.52 Å) [MnS₆ octahedron, angles 83 to 97°]", "Nb1 and Nb2": "3 C at 2.20 to 2.26 Å, 3 S at 2.53 to 2.58 Å and 3 Nb at 2.91 to 3.02 Å [NbC₃S₃ octahedron, angles 81 to 98°]", "C1": "6 Nb (2 at 2.20 and 4 at 2.22 Å)", "C2": "6 Nb (4 at 2.25 and 2 at 2.26 Å)", "S1": "1 Mn at 2.49 Å and 3 Nb (2 at 2.53 and 1 at 2.54 Å)", "S2": "2 Mn at 2.52 Å and 3 Nb at 2.58 Å"}, "shortest_distances_of_other_pairs_Å": {"Mn–Nb": 3.27, "Mn–Mn": 3.35}, "lowest_mixture_of_other_formulas": [{"formula": "MnNb2S4", "space_group": "Pnnm", "share_of_atoms": 0.636, "formation_energy_eV_per_atom": -1.302, "structure_is_from": "our own calculations"}, {"formula": "Nb6C5", "space_group": "C2/m", "share_of_atoms": 0.333, "formation_energy_eV_per_atom": -0.699, "structure_is_from": "the Materials Project"}, {"formula": "C", "share_of_atoms": 0.03}], "energy_above_that_mixture_meV_per_atom": 11}, "structure": {"cell": {"a": 5.783, "b": 3.345, "c": 8.969, "beta": 101.88}, "sites": [["Mn", "1a", 0, 0, 0], ["Nb", "2m", 0.1191, 0, 0.3721], ["Nb", "2n", 0.3674, 0.5, 0.6283], ["C", "1f", 0, 0.5, 0.5], ["C", "1g", 0.5, 0, 0.5], ["S", "2m", 0.272, 0, 0.8182], ["S", "2n", 0.2333, 0.5, 0.1808]], "relaxed_in": "r²SCAN", "before_relaxation": {"source": "a calculated one from the Materials Project", "space_group": "P2/m", "cell": {"a": 5.774, "b": 3.345, "c": 8.968, "beta": 101.64}, "sites": [["Mn", "1a", 0, 0, 0], ["Nb", "2m", 0.1185, 0, 0.369], ["Nb", "2n", 0.3674, 0.5, 0.6294], ["C", "1f", 0, 0.5, 0.5], ["C", "1g", 0.5, 0, 0.5], ["S", "2m", 0.2729, 0, 0.8225], ["S", "2n", 0.2343, 0.5, 0.176]]}}, "notes_on_the_results": {"notes": ["Through its 6 S, Mn shares faces with 2 Nb, edges with 2 Mn, and corners with 12 Nb. Through its 3 C and 3 S, Nb1 shares a face with 1 Mn, edges with 9 Nb, and corners with 2 Mn and 3 Nb (Nb–C–Nb 180°). Through its 3 C and 3 S, Nb2 shares edges with 9 Nb, and corners with 4 Mn and 3 Nb (Nb–C–Nb 180°).", "The formation energy is relative to antiferromagnetic δ-Mn (lower in r²SCAN than its usual form), bcc Nb, graphite and orthorhombic S₈."]}, "run_times": {"relaxation_and_ground_state": ["r²SCAN single point (11 atoms, 60 k-points, spin-polarised): 12 s on 4 vCPUs (AMD EPYC).", "r²SCAN single point, 17 runs (spin-polarised): from 9 s (11 atoms, 280 k-points, light settings) to 52 s (44 atoms, 72 k-points, light settings) on 16 vCPUs (AMD EPYC), summing to 5.4 min.", "r²SCAN relaxation, 5 runs (spin-polarised): from 22 s (11 atoms, 252 k-points, 6 steps) to 51 s (22 atoms, 300 k-points, 4 steps) on 16 vCPUs (AMD EPYC), summing to 2.9 min.", "r²SCAN single point with band energies (22 atoms, 300 k-points, bands at 210 k-points, spin-polarised): 63 s on 16 vCPUs (AMD EPYC).", "Together these used 2.5 vCPU-hours."]}}